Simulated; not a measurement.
{"formula": "NbNiPd", "space_group": "Pmmn", "property": "Bader charges", "method": {"name": "r²SCAN, with Bader's analysis of the density", "program": "our DFT code", "known_error": "In our tests on over 100 crystals, our DFT code's and VASP's mean charges of an element differed by 0.01 e in the median, and by about 0.3 e at most, in perchlorates, where our DFT code's match a calculation with all the electrons."}, "notes": ["A Bader charge is not an oxidation state: in a salt it's usually smaller, and in an alloy it also counts how the atoms share the space.", "Our own script averages the atoms' charges, and gives any maximum of the density on a bond between two like atoms of a non-metal or metalloid to those atoms.", "Electrons between the atoms, as in an electride, count as an atom's unless the density has a maximum there."], "values": {"mean_charges_e": {"Nb": 1.14, "Ni": -0.48, "Pd": -0.66}, "mean_basin_volumes_Å3": {"Nb": 13.4, "Ni": 12.9, "Pd": 16.6}}, "structure": {"origin_choice": 2, "cell": {"a": 2.802, "b": 3.726, "c": 8.207}, "sites": [["Nb", "2a", 0.25, 0.25, 0.2312], ["Ni", "2a", 0.25, 0.25, 0.9288], ["Pd", "2a", 0.25, 0.25, 0.5941]], "relaxed_in": "r²SCAN", "starting_structure": "a calculated one from the Alexandria database"}, "ground_state": {"method": "r²SCAN", "program": "our DFT code", "energy_above_hull_meV_per_atom": 43, "magnetic_order": "none"}, "run_times": {"this_property": ["Our DFT code, r²SCAN single point with Bader charges (6 atoms, 990 k-points): 31 s on 4 vCPUs (Intel Xeon)."]}}